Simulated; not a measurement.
{"formula": "TiMnGa2", "space_group": "P4/mmm", "property": "plasma frequency and Fermi velocity", "method": {"name": "r²SCAN", "program": "The DFT code and BoltzTraP2 26.3.1", "known_error": "In our tests on 28 metals, its plasma frequencies missed the measured ones by 13% in the median and were mostly too high, most of all in the magnets Fe and FeSn, at 1.7 and 2.6 times the measured."}, "notes": ["BoltzTraP2 interpolated the bands from 315 irreducible k-points. The sums over the Fermi surface are at 300 K, without spin–orbit coupling. The plasma frequency is Drude's, unscreened. All electrons are taken to have one mean free path λ, which isn't calculated. Correlations that make electrons heavier are left out.", "These are the figures of the magnetic order that is given, and can change much with that order.", "The remaining notes are on the crystal's structure and ground state.", "r²SCAN can give a metal moments that are too large, or that the real one lacks, and can choose the wrong order."], "caution": "The crystal's structure or ground state is in some doubt; see the notes after the results.", "values": {"plasma_frequency_eV": 4.29, "rms_fermi_velocity_1e5_m_per_s": 4.15, "resistivity_times_mean_free_path_1e-16_ohm_m2": 12.3, "lowest_plasma_frequency_eV": 4.28, "highest_plasma_frequency_eV": 4.31, "resistivity_times_mean_free_path_along_best_axis_1e-16_ohm_m2": 11.8, "resistivity_times_mean_free_path_along_worst_axis_1e-16_ohm_m2": 13.3, "spin_polarisation_of_current_percent": -5}, "structure": {"cell": {"a": 2.786, "c": 7.633}, "sites": [["Ti", "1a", 0, 0, 0], ["Mn", "1b", 0, 0, 0.5], ["Ga", "2h", 0.5, 0.5, 0.2592]], "relaxed_in": "r²SCAN", "starting_structure": "a calculated one from the Alexandria database"}, "ground_state": {"method": "r²SCAN", "program": "dft", "energy_above_hull_meV_per_atom": 37, "magnetic_order": "ferromagnetic", "kind_of_order_is_decided_in_this_method": false}, "notes_on_the_results": {"notes": ["The plasma frequency is 4.28 eV in the ab plane and 4.31 along c, with a root mean square of 4.29.", "The resistivity times λ is 11.8 × 10⁻¹⁶ Ω m² in the ab plane and 13.3 along c, with a harmonic mean of 12.3.", "The mean plasma frequency is 2.96 eV for the majority spin and 3.11 eV for the minority spin, which add in squares. In these sums the two spins have 0.21 and 0.39 states per eV and atom, with root-mean-square velocities of 4.83 and 3.74 × 10⁵ m/s. With one relaxation time, the current's spin polarisation is 5%, in favour of the minority spin.", "The remaining notes are on the crystal's structure and ground state.", "The crystal lies 37 meV per atom above another structure of this formula, one from Alexandria in space group P4/mmm too but with its atoms arranged differently.", "The magnetic order is undecided, since the lowest states are too close to rank with confidence."]}, "run_times": {"this_property": ["r²SCAN single point with band energies, 3 runs (4 atoms, 3,468 k-points, spin-polarised): from 10 s (bands at 315 k-points) to 45 s (bands at 320 k-points) on 16 vCPUs, summing to 66 s.", "BoltzTraP2, band interpolation and Boltzmann transport, 2 runs (4 atoms): 14 s (8 bands, 126 irreducible k-points) and 15 s (9 bands, 315 irreducible k-points) on 4 vCPUs (AMD EPYC).", "Together these used 20 vCPU-minutes."]}}